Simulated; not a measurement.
{"property": "XPS core-level shifts at a defect", "host": "monoclinic HfO₂", "formula": "HfO2", "space_group": "P2_1/c", "defect": "an interstitial Ir", "symbol": "Ir_i(-1)", "charge": -1, "series": ["Core-level shifts of Ir in monoclinic HfO₂", "Core-level shifts of the host's atoms around an interstitial guest in monoclinic HfO₂"], "method": "Every value is calculated by DFT, and not measured, in the plane-wave PAW program VASP 6.6.1. The cell has 144 sites, on a lattice from r²SCAN in our DFT code, with one mean-value k-point, a cutoff of 410 eV and the PAW files Hf_sv_GW, Ir and O. The start is the lowest state of this charge in an earlier search of many sites, shapes and spins, in r²SCAN and HSE06. Its relaxation is in the meta-GGA r²SCAN, as a closed shell. That state's bonds, charges and core levels are used to choose at most three atoms, within 5.5 Å of the defect. On that structure, r²SCAN, the screened hybrid HSE06 and the GGA PBEsol give each one's binding energy as the difference of two total energies (ΔSCF), without and with a whole core hole. Its electron leaves the cell, the valence electrons relax, and the atoms and the other core electrons are held. The hole has no spin, and there is no spin–orbit coupling. Such an energy holds a constant of the PAW file, so only its shift is given, from a reference in the same supercell. Our own code aligns each cell with the perfect one by its far atoms' core levels, and takes out the potential of a charged defect's images, as Kumagai and Oba's point charges (Phys. Rev. B 89, 195205) in the crystal's calculated static permittivity. Bader charges are from critic2, with the smooth valence density summed in the whole density's basins, so they can differ from all-electron ones. The warm-ups start from neutral atoms' density, which in a charged cell draws a harmless warning from VASP's mixer (BRMIX).", "definitions": "A positive shift is to a higher binding energy. It's that between two peaks of one sample, with one Fermi level, in the limit of few defects. A defect that moves the Fermi level also moves all the peaks together, which isn't counted. A charged defect's own potential is counted, with no screening by free carriers or by a nearby defect of the other sign. The initial-state part is from the Kohn–Sham core level in the ground state, and the screening part is the rest, which is negative where the electrons screen the hole better than at the reference. The final state is the one that an SCF with a closed shell reached, and there are no satellites, widths or intensities. Few atoms lie beside a dilute defect, so a shift doesn't show that its peak could be seen. A small v is a vacancy.", "lab_check": "This method missed its lab check, whose mark was a mean miss of 25%. On 36 shifts of a host's atom with one or two known bonds changed, r²SCAN's mean miss was 0.63 eV, or 56% of the measured shifts' mean size (59% in HSE06 and 52% in PBEsol). Of the 34 that were measured at 0.3 eV or more, it gave 33 the right sign and 1 almost no shift, but it gave the smaller shift of Si–H in silicon the wrong sign. All are lines of O, C, Si, Ge or As, so no metal's line was checked, and none was measured at a lone defect in a bulk crystal. They are of the same bond at a surface, at an interface or in a film, where its strain, screening and charge differ. Our shift was too large in 13 of the 14 where our defect was charged (mostly O–H), and too small in 15 of the 22 where it was neutral. On 6 shifts between two forms of a guest, mostly in heavily doped or implanted samples, r²SCAN's mean miss was 2.55 eV (89%), with every sign right. Most of that miss is from two shifts in SiO₂ between forms of opposite charge, which it made about 2.5 times too large.", "known_error": "In our tests in r²SCAN, a cell about twice as large moved 35 shifts at 16 charged defects by a mean 0.02 eV (1.5% of their mean size) and at most 0.08, and 12 shifts at 6 neutral ones by a mean 0.04 eV (6%) and at most 0.15, at a deep defect in silicon. A cutoff of 600 eV with harder PAW files for the light elements moved 20 shifts by a mean 0.01 eV (0.7%). Like atoms' core levels in the perfect cells differ by up to 0.04 eV, and mostly by under 0.01, so a shift of under 0.1 eV means little. Searching 47 defects again, with three times the random moves, found a state that was over 0.1 eV lower at 5 of their 154 stable charges (3%), all in oxides.", "notes": ["Ir's PAW file holds its 5s and 5p shells frozen. It wasn't tested, but in our tests on gas molecules such files made W's and Pt's 4f shifts 31 and 4% larger than all-electron ΔSCF's in PySCF.", "In our tests on a few gas molecules, this PAW file for Hf, with its frozen core, made Hf 4f shifts from the HfO₂ molecule's line about 0.3 eV (19%) larger than all-electron ΔSCF's in PySCF."], "lines": [{"line": "Ir 4f", "atom": "Ir1", "which": "the defect's own Ir", "neighbours_in_r²SCAN": "4 O at 2.00 to 2.55 Å and 5 Hf at 2.59 to 2.80 Å", "Bader_charge_in_r²SCAN_e": -0.31, "against": "the line of Ir_Hf(-1) in the same crystal", "shift_eV": {"r²SCAN": -2.62, "HSE06": -3.16, "PBEsol": -2.29}, "agreement_between_methods": "The three methods agree on the sign. They span 0.87 eV, or 32% of their mean size.", "parts_in_r²SCAN_eV": {"initial_state": -1.9, "screening": -0.72}, "alignment_and_images_included_in_r²SCAN_eV": 0.18, "reference_sites_in_r²SCAN": [{"neighbours": "6 O at 2.00 to 2.22 Å", "Bader_charge_e": 1.39}]}, {"line": "O 1s", "atom": "O2", "which": "the O whose bonds the defect changes most, or one of several such, which is on or near a site of its own, 2.0 Å from the nearest part of the defect", "neighbours_in_r²SCAN": "1 Ir at 2.00 Å and 3 Hf at 2.13 to 2.21 Å", "Bader_charge_in_r²SCAN_e": -1.17, "against": "the line of O on the same kind of site in the perfect crystal", "shift_eV": {"r²SCAN": 0.52, "HSE06": 0.53, "PBEsol": 0.61}, "shift_from_the_mean_line_of_all_its_sites_eV": {"r²SCAN": 0.28, "HSE06": 0.27, "PBEsol": 0.37}, "agreement_between_methods": "The three methods agree on the sign. They span 0.09 eV, or 16% of their mean size.", "parts_in_r²SCAN_eV": {"initial_state": 0.75, "screening": -0.23}, "alignment_and_images_included_in_r²SCAN_eV": -0.05, "reference_sites_in_r²SCAN": [{"share": 0.5, "neighbours": "4 Hf at 2.14 to 2.25 Å", "Bader_charge_e": -1.35, "shift_from_the_mean_eV": 0.24}, {"is_this_atom's": true, "share": 0.5, "neighbours": "3 Hf at 2.04 to 2.14 Å", "Bader_charge_e": -1.29, "shift_from_the_mean_eV": -0.24}]}, {"line": "Hf 4f", "atom": "Hf7", "which": "the Hf whose bonds the defect changes most, or one of several such, which is on or near a site of its own, 2.6 Å from the nearest part of the defect", "neighbours_in_r²SCAN": "7 O at 2.05 to 2.37 Å and 1 Ir at 2.63 Å", "Bader_charge_in_r²SCAN_e": 2.53, "against": "the line of Hf in the perfect crystal", "note": "With the hole the far atoms feel only part of the charge that they do of a hole in the perfect crystal (69% in r²SCAN and 70% in PBEsol). So some charge may have fallen towards that hole, or another final state may lie close by, and this shift is less sure.", "shift_eV": {"r²SCAN": -0.76, "HSE06": -0.8, "PBEsol": -0.7}, "agreement_between_methods": "The three methods agree on the sign. They span 0.10 eV, or 13% of their mean size.", "parts_in_r²SCAN_eV": {"initial_state": -0.44, "screening": -0.32}, "alignment_and_images_included_in_r²SCAN_eV": -0.05, "reference_sites_in_r²SCAN": [{"neighbours": "7 O at 2.04 to 2.25 Å", "Bader_charge_e": 2.65}]}], "structure_in_r²SCAN": {"shape": "One Ir lies between the sites, with 4 O at 2.00 to 2.55 Å and 5 Hf at 2.59 to 2.80 Å.", "largest_force_eV_per_Å": 0.03, "triplet_above_the_closed_shell_at_this_structure_and_k_point_eV": 2.69, "nearest_and_most_shifted_atoms": {"columns": "atom, x, y and z (Å from the defect's middle), Bader charge (e), and initial-state shift (eV; Hf 4f, Ir 4f and O 1s) from its own site in the perfect crystal, or for one of the defect's own atoms from its reference", "rows": ["Ir1 0.000 0.000 0.000 -0.31 -1.90", "O2 -0.887 -1.388 1.138 -1.17 +0.75", "O3 1.550 1.035 -0.942 -1.30 +0.64", "O4 -1.417 1.767 0.125 -1.25 +0.12", "O5 1.291 1.240 1.813 -1.33 -0.30", "Hf6 -2.487 -0.047 0.735 +2.51 -0.38", "Hf7 0.956 -0.529 -2.396 +2.53 -0.44", "Hf8 0.597 -2.598 0.163 +2.51 -0.43", "Hf9 0.517 2.655 0.342 +2.56 -0.20", "Hf10 2.703 -0.076 0.732 +2.58 -0.32", "O11 -0.740 0.668 -2.679 -1.30 -0.15", "O12 -0.063 -2.231 -1.867 -1.29 -0.25", "Hf13 0.107 -0.461 2.877 +2.61 -0.01", "O14 2.334 -1.581 -0.784 -1.35 -0.57", "O15 1.685 -1.592 1.946 -1.35 -0.16", "O16 -1.632 0.613 2.601 -1.30 -0.14", "Hf17 2.344 2.158 3.354 +2.64 -0.35", "Hf18 3.202 -3.064 -1.946 +2.64 -0.39"]}, "references": {"Ir_Hf(-1)": "One Ir lies 0.30 Å from a 7-fold site of Hf, with 6 O at 2.00 to 2.22 Å."}, "primitive_cell_Å": ["5.1136 0.0000 -0.0068", "0.0000 5.1816 0.0000", "-0.8647 0.0000 5.2237"], "supercell_matrix": [[-1, 2, -1], [1, 2, 1], [2, -1, -1]], "nearest_image_Å": 12.4}, "run_times": ["r²SCAN relaxation in VASP, with core levels and a triplet's single point, 2 runs (144 to 145 atoms): 1,052 to 1,162 s each on 16 vCPUs (AMD EPYC).", "r²SCAN relaxation of the perfect cell in VASP, with core levels and Bader charges (144 atoms): 341 s on 16 vCPUs (AMD EPYC).", "r²SCAN single point in VASP, and its Bader charges in critic2, 3 runs (144 to 145 atoms): 274 to 356 s each on 16 vCPUs (AMD EPYC).", "r²SCAN single points without a core hole and with each, in VASP, from a semilocal warm-up, 4 runs (144 to 145 atoms): 504 to 1,261 s each on 16 vCPUs (AMD EPYC).", "HSE06 single point without a core hole, in VASP, from a semilocal warm-up, 3 runs (144 to 145 atoms): 1,096 to 1,537 s each on 16 vCPUs (AMD EPYC, Intel Xeon).", "HSE06 single point with a core hole, in VASP, from a semilocal warm-up, 7 runs (144 to 145 atoms): 1,254 to 2,417 s each on 16 vCPUs (AMD EPYC, Intel Xeon).", "PBEsol single points without a core hole and with each, in VASP, from a semilocal warm-up, 4 runs (144 to 145 atoms): 281 to 880 s each on 16 vCPUs (AMD EPYC).", "PBEsol single point without a core hole, in VASP, from a semilocal warm-up (144 atoms): 222 s on 16 vCPUs (AMD EPYC)."]}